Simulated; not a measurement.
{"formula": "Ni3Rh3Cu", "space_group": "P6_3/m", "property": "Bader charges", "method": {"name": "r²SCAN, with Bader's analysis of the density", "program": "our DFT code", "known_error": "In our tests on over 100 crystals, our DFT code's and VASP's mean charges of an element differed by 0.01 e in the median, and by about 0.3 e at most, in perchlorates, where our DFT code's match a calculation with all the electrons."}, "notes": ["A Bader charge is not an oxidation state: in a salt it's usually smaller, and in an alloy it also counts how the atoms share the space.", "Our own script averages the atoms' charges, and gives any maximum of the density on a bond between two like atoms of a non-metal or metalloid to those atoms.", "Electrons between the atoms, as in an electride, count as an atom's unless the density has a maximum there.", "The remaining notes are on the crystal's structure and ground state.", "r²SCAN can give a metal moments that are too large, or that the real one lacks, and can choose the wrong order."], "caution": "The crystal's structure or ground state is in some doubt; see the notes after the results.", "structure": {"cell": {"a": 6.886, "c": 4.207}, "sites": [["Ni", "6h", 0.0409, 0.2251, 0.25], ["Rh", "6h", 0.4675, 0.3752, 0.25], ["Cu", "2c", "1/3", "2/3", 0.25]], "relaxed_in": "r²SCAN", "starting_structure": "a calculated one from the Alexandria database"}, "values": {"mean_charges_e": {"Ni": 0.11, "Rh": -0.17, "Cu": 0.17}, "mean_basin_volumes_Å3": {"Ni": 10.8, "Rh": 14.5, "Cu": 10.4}}, "ground_state": {"method": "r²SCAN", "program": "our DFT code", "energy_above_hull_meV_per_atom": 66, "magnetic_order": "ferromagnetic"}, "notes_on_the_results": {"notes": ["The remaining notes are on the crystal's structure and ground state.", "The ground state leaves out spin–orbit coupling, which is strong on Rh, and can change or remove the moments, and with them the order and any gap."]}, "run_times": {"this_property": ["Our DFT code, r²SCAN single point with Bader charges (14 atoms, 588 k-points, spin-polarised): 78 s on 16 vCPUs (Intel Xeon)."]}}